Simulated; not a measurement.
{"formula": "Na2FeN2", "space_group": "Ibam", "property": "orbital make-up of the electronic states", "method": {"name": "r²SCAN, with Löwdin's projections of the states", "program": "our DFT code", "known_error": "In our tests on 61 crystals, our DFT code and VASP agreed within 0.05 eV on a centre and 1 point on a share nine times in ten, but another choice of orbitals often changes a share by 10 to 60% of itself, and typically moves a centre by 0.1 eV, or by 0.3 for an early metal's d and 0.7 for a metal's p."}, "notes": ["Our DFT code projects the states on free atoms' orbitals, made orthogonal by Löwdin's method, and our own script averages over energy, so counts and shares are approximate.", "A shell's centre is the mean energy of the middle 80% of its filled states, over all its element's atoms, and its marks are the means around their 10% and 90% points. Its count includes its share of the bonds, so a formally empty shell has one too.", "What a shell has below the lowest energy that is counted, as in the 2s bands of N, O and F, is left out, so its count can be short.", "Energies are from the Fermi level, and states are counted down to −12 eV. A shell may have gaps between its marks, so its centre is a mean and needn't be a level. Weight in a distant band can pull a mark far out, and the centre too.", "Densities of states are of both spins, and are converged to about 5%, except beside narrow peaks and in dips. Those at the Fermi level are averaged over about 0.1 eV, so beside a steep edge they take in its tail.", "The rest of the states lies in shells that aren't named, such as most elements' outer s, or in no orbital, as between the atoms. Most metals' empty p shells aren't projected on, so their neighbours' counts and shares take in part of that weight.", "The remaining notes are on the crystal's structure and ground state.", "r²SCAN can give a metal moments that are too large, or that the real one lacks, and can choose the wrong order."], "caution": "The crystal's structure or ground state is in some doubt; see the notes after the results.", "structure": {"cell": {"a": 5.753, "b": 9.131, "c": 4.918}, "sites": [["Na", "8j", 0.1183, 0.3458, 0], ["Fe", "4a", 0, 0, 0.25], ["N", "8j", 0.198, 0.0876, 0]], "relaxed_in": "r²SCAN", "starting_structure": "a calculated one, made by putting other elements into a structure from the Materials Project or the Crystallography Open Database and relaxing it with the learned potential PET-OMat"}, "values": {"filled_shells": {"Fe 3d": {"electrons_per_atom": 6.1, "centre_eV": -4.09, "lower_mark_eV": -5.9, "upper_mark_eV": -1.4}, "N 2p": {"electrons_per_atom": 4.3, "centre_eV": -3.59, "lower_mark_eV": -5.5, "upper_mark_eV": -1.1}}, "states_at_the_fermi_level_per_eV_per_atom": 0.093, "mean_states_per_eV_per_atom_in_ranges_from_the_fermi_level": {"−1.5 to 0 eV": 0.27, "−0.3 to 0 eV": 0.22, "0 to 0.3 eV": 0.1, "0 to 1.5 eV": 0.39}, "shares_at_the_fermi_level_percent": {"N 2p": 64, "Fe 3d": 30, "the rest": 6}, "states_at_the_fermi_level_per_eV_per_atom_of_its_element": {"Fe 3d": 0.14, "N 2p": 0.15}}, "ground_state": {"method": "r²SCAN", "program": "our DFT code", "energy_above_hull_meV_per_atom": 0, "magnetic_order": "antiferromagnetic"}, "notes_on_the_results": {"notes": ["Within 1.5 eV of the Fermi level the density of states, per eV and atom and averaged over about 0.1 eV, is highest (1.07) at −1.00 eV. It stays above half of that from −1.13 to −0.88 eV. Unaveraged, it is under 0.002, as in a gap or a very light band, from about −1.77 to −1.23 eV.", "The remaining notes are on the crystal's structure and ground state.", "The ground state's bands, in r²SCAN, touch or overlap only slightly, and that functional can close a real gap."]}, "run_times": {"this_property": ["Our DFT code, r²SCAN single point with density of states (20 atoms, 8×8×8 k-mesh, 15×15×15 k-mesh for the density of states, spin-polarised): 3.7 min on 16 vCPUs (AMD EPYC)."]}}